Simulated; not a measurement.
{"formula": "K2SnGeBr6", "space_group": "R3", "property": "spin–orbit splittings at the band edges", "method": {"name": "r²SCAN with spin–orbit coupling", "program": "dft", "known_error": "In our tests on 11 semiconductors with no atom heavier than tellurium, r²SCAN's split-off energies were typically 5% under the measured ones (in Carrier and Wei, arXiv:cond-mat/0403409), while its gaps are usually too narrow, and its spin splittings have had only one test against measurement (Sakano et al., arXiv:1205.3005)."}, "notes": ["The bands, and so the gap, were made self-consistent with spin–orbit coupling, with no atom moved.", "The remaining notes are on the crystal's structure and ground state.", "The gap of a halide in r²SCAN+rVV10 is typically 25 to 35% too narrow, by our tests.", "With spin–orbit coupling a gap in r²SCAN+rVV10 is usually too narrow, so it needn't be nearer the real one than the gap without."], "structure": {"cell": {"a": 7.735, "c": 20.396}, "sites": [["K", "3a", 0, 0, 0], ["K", "3a", 0, 0, 0.5005], ["Sn", "3a", 0, 0, 0.7135], ["Ge", "3a", 0, 0, 0.2154], ["Br", "9b", 0.0019, 0.6001, 0.4508], ["Br", "9b", 0.0212, 0.4135, 0.9474]], "relaxed_in": "r²SCAN+rVV10", "starting_structure": "a calculated one from the Alexandria database"}, "values": {"r²SCAN_gap_without_the_coupling_eV": 1.82, "r²SCAN_gap_with_the_coupling_eV": 1.63, "valence_top_at": "Γ", "conduction_bottom_at": "Γ", "valence_spin_splitting_meV": 0, "valence_spin_splitting_coefficient_α_eV_Å": 0.23, "conduction_split_off_energy_eV": 0.29, "conduction_spin_splitting_meV": 0, "conduction_spin_splitting_coefficient_α_eV_Å": 0.09}, "ground_state": {"method": "r²SCAN+rVV10", "program": "dft", "energy_above_hull_meV_per_atom": 42, "magnetic_order": "none"}, "notes_on_the_results": {"notes": ["Without the coupling, the conduction edge at Γ has three levels within 83 meV. With it, the second pair of levels there lies 272 meV higher than the first, and the third 320 meV higher. That fits one threefold level which the crystal field has split, with a split-off energy of 289 meV, though the levels' orbitals weren't examined.", "Without the coupling, the valence edge isn't a threefold level that lies clear of the other bands, so it gets no split-off energy.", "Spins at the valence edge: the band's two branches lie within 1 meV of each other. Near Γ they part by 2αk, with a linear coefficient α of 0.23 eV Å across [0 0 1] and next to nothing along it. The spins circle round the point at right angles to k, in Rashba's pattern. Their component along any one axis makes up at most 50% of their squared length, with each direction of k weighted by its splitting squared. Rashba's pattern makes up 98% of the spins' squared length, with the same weights.", "Spins at the conduction edge: the band's two branches lie within 1 meV of each other. Near Γ they part by 2αk, with a linear coefficient α of 0.09 eV Å across [0 0 1] and next to nothing along it. The spins circle round the point at right angles to k, in Rashba's pattern. Their component along any one axis makes up at most 49% of their squared length, with each direction of k weighted by its splitting squared. Rashba's pattern makes up 89% of the spins' squared length, with the same weights."]}, "run_times": {"this_property": ["r²SCAN single point, 2 runs (10 atoms): 8 s (3×3×3 k-mesh) and 19 s (5×5×5 k-mesh) on 4 vCPUs (Intel Xeon).", "r²SCAN single point with band energies, 2 runs (10 atoms, 3×3×3 k-mesh): 10 s (bands at 4 k-points) and 26 s (bands at 52 k-points) on 4 vCPUs (Intel Xeon).", "r²SCAN+SOC single point with band energies (10 atoms, 3×3×3 k-mesh, with a search for the band edges over many further k-points): 33 s on 16 vCPUs (Intel Xeon).", "Together these used 13 vCPU-minutes."]}}